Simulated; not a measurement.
{"formula": "BaLaMg2Ru", "space_group": "P4/mmm", "property": "optical response and colour of a metal", "method": {"name": "r²SCAN", "program": "dft", "known_error": "In our tests on 21 metals, its reflectance near 633 nm missed the measured one by 4 percentage points in the median, but by 19 to 28 in copper, TiN and AuAl₂, and in an earlier test by 38 in VN."}, "notes": ["The spectrum is that of independent particles, without local fields or spin–orbit coupling. The free electrons' damping isn't calculated, but taken as 0.1 eV. The transitions between bands are smeared by 0.1 eV, and their lifetimes, which would smooth peaks and dips, are left out.", "A reflectance is a flat surface's at normal incidence, and the colour is that of its mirror reflection in daylight. They and ε are means over polarisations. The film is free-standing and has that mean ε, and the sunlight is AM1.5G. The sphere is far smaller than the wavelength, and a value for a range is a mean over photon energy. The dip is the lowest clear local minimum from 390 to 750 nm, and its place is only rough.", "r²SCAN misplaces the f levels of La, so the transitions from or to them are unreliable.", "The lowest plasmon is taken as the first energy at which ε₁ rises through zero with an ε₂ under 2, or under 5 if that zero is sharp. The strongest peak of energy loss can lie far higher. Over 8 eV ε₁ often grazes zero, so the plasmon can be many eV wide, and another zero could have counted. Its energy hasn't been tested against measurement."], "values": {"unscreened_plasma_energy_of_free_electrons_eV": 4.3, "least_unscreened_plasma_energy_over_polarisations_eV": 3.73, "polarisation_of_plasmon_and_onset": "along c", "lowest_plasmon_eV": 11.55, "interband_onset_eV": null, "reflectance_percent": {"450 nm": 42, "550 nm": 46, "633 nm": 43, "650 nm": 42}, "permittivity_at_633_nm": {"ε1": 2.2, "ε2": 12}, "dip_in_reflectance": {"wavelength_nm": 690, "reflectance_percent": 40}, "interband_ε2": {"0.5 eV": 66, "0.75 eV": 26, "1 eV": 10, "1.25 eV": 6.0, "1.5 eV": 7.8, "2 eV": 12, "3 eV": 9.7, "5 eV": 5.1}, "colour_CIELAB": {"L*": 73, "a*": -3, "b*": 3, "C*": 5}, "sunlight_absorbed_by_an_opaque_piece_percent": 46, "daylight_through_a_10_nm_film_percent": 35, "width_of_hyperbolic_range_eV": 0.0, "absorption_of_a_small_sphere_in_water_um2_per_um3": {"400 to 700 nm": 23, "700 to 1350 nm": 12}, "mean_interband_ε2_from_800_to_2500_nm": 19}, "structure": {"cell": {"a": 5.432, "c": 5.106}, "sites": [["Ba", "1a", 0, 0, 0], ["La", "1c", 0.5, 0.5, 0], ["Mg", "2e", 0, 0.5, 0.5], ["Ru", "1d", 0.5, 0.5, 0.5]], "relaxed_in": "r²SCAN", "starting_structure": "a calculated one from the Alexandria database"}, "ground_state": {"method": "r²SCAN", "program": "dft", "energy_above_hull_meV_per_atom": 30, "magnetic_order": "none"}, "notes_on_the_results": {"notes": ["The free electrons' plasma energy is 4.30 eV (3.7 across c and 5.3 along c). The plasmon is given for light polarised along c, where the crystal conducts best. That polarisation's ε₁ first rises through zero at 1.78 eV, but with an ε₂ of 8.4 that is too damped to count as a plasmon. The lowest zero that is sharp, or has little loss, is the plasmon at 11.55 eV.", "Up to 8 eV, the mean ε₂ of the transitions between bands has a local peak of 13 at 2.1 eV. For light polarised along c, the ε₂ of the transitions between bands is already over 1 at 0.3 eV, the lowest energy that is looked at, so no onset is given. A clear window, in which it stays under 1 just above the plasmon, is looked for only where the plasmon lies under 5 eV.", "At 633 nm, depending on the polarisation, it reflects 45% across c and 39% along c, a contrast of 5 points by the unrounded values.", "Between 0.5 and 5 eV, a small sphere of it in water absorbs with its most prominent peak at 1.30 eV, where its cross-section for each volume is 18 μm² per μm³ and ε is −3.1 + 5.8i for the polarisation that absorbs most. By 5 eV that cross-section has risen further, to 103. The sphere's plasmon needs ε₁ near −3.5 and a small ε₂.", "From 2.11 eV to 3.14 eV, ε₁ is negative for one polarisation and positive for another, and that is the widest of several such stretches. But to count as hyperbolic it has to be larger in size than ε₂ in both, and no such range is 0.05 eV wide. Within that stretch it comes nearest at 2.59 eV, where ε is −1.2 + 8.4i across c and 1.7 + 12i along c."]}, "run_times": {"this_property": ["r²SCAN single point with independent-particle optics (5 atoms, 384 k-points, 96-point k-mesh for the optics, 94 bands, k·p interpolation between the k-points): 36 s on 4 vCPUs (AMD EPYC)."]}}